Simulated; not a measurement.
{"formula": "Bi2OSe2", "space_group": "P4/nmm", "property": "Seebeck coefficient against doping and temperature", "of": {"carriers": "holes"}, "method": {"name": "Boltzmann equation at a constant relaxation time, on r²SCAN's bands with spin–orbit coupling and without rVV10", "program": "The DFT code and BoltzTraP2 26.3.1", "known_error": "In our tests on 18 doped crystals with gaps under 1 eV in r²SCAN, it missed 76 measured coefficients by 24 μV/K in the median, and nine in ten by under 100. Our checks add no k-points between the lines that a note describes, so a value can occasionally be off by several times what they show, above all where many bands cross near an edge, as in a supercell."}, "notes": ["The undoped values hang on the gap, and the coefficient above all on the assumption that electrons and holes have the same relaxation time. At 300 K they hold only for a perfect crystal, since a real one's defects can outnumber so few carriers.", "Each mass is that of one parabolic band with as many holes and the same conductivity or Seebeck coefficient. Those are of the holes alone, and count the undoped crystal's own among them.", "While one sign of carrier conducts, the coefficient depends on how the relaxation time changes with energy, and not on its length. The second set of values has scattering in proportion to the density of states, which in doped crystals missed measurements by more, nearly always falling short, and sometimes had the wrong sign.", "Doping only moves the Fermi level in the static crystal's bands, which is crude at 10²¹ per cm³. Phonon drag and polarons are left out, and whether the crystal can be so doped or so heated isn't calculated.", "The remaining notes are on the crystal's structure and ground state.", "The ground state's two gaps alone don't show whether spin–orbit coupling has inverted the bands.", "Without spin–orbit coupling, the gap in r²SCAN+rVV10 of a compound of Pb, Bi or Po can be far wider than the real one, as it is in PbTe and Bi₂Te₃.", "With spin–orbit coupling a gap in r²SCAN+rVV10 is usually too narrow, unless the bands are inverted, so it needn't be nearer the real one than the gap without."], "caution": "Some of these results are doubtful; see the notes after them.", "values": {"net_doping_per_cm3": [1e+18, 1e+19, 1e+20, 1e+21], "seebeck_coefficient_microvolt_per_K": {"300 K": [472, 275, 90, 60], "600 K": [4, 310, 165, 89], "900 K": [-75, 57, 222, 115]}, "seebeck_coefficient_with_scattering_by_density_of_states_microvolt_per_K": {"300 K": [456, 262, 82, -13], "600 K": [-83, 266, 122, -10], "900 K": [-138, -39, 143, 9]}, "seebeck_coefficient_by_axis_microvolt_per_K": {"a": {"300 K": [472, 275, 90, 60], "600 K": [3, 310, 164, 89], "900 K": [-75, 57, 221, 115]}, "c": {"300 K": [400, 202, 25, 68], "600 K": [347, 413, 322, 116], "900 K": [138, 308, 379, 170]}}, "conductivity_over_relaxation_time_1e18_per_ohm_m_s": {"300 K": [0.12, 1.2, 10, 57], "600 K": [0.42, 1.0, 8.8, 54], "900 K": [2.2, 2.1, 7.5, 50]}, "conductivity_over_relaxation_time_by_axis_1e18_per_ohm_m_s": {"a": {"300 K": [0.19, 1.8, 15, 84], "600 K": [0.62, 1.6, 13, 80], "900 K": [3.2, 3.2, 11, 74]}, "c": {"300 K": [0.00092, 0.0081, 0.029, 2.3], "600 K": [0.0015, 0.0058, 0.051, 1.6], "900 K": [0.013, 0.016, 0.088, 1.4]}}, "undoped_seebeck_coefficient_microvolt_per_K": {"300 K": -199, "600 K": -118, "900 K": -89}, "undoped_seebeck_coefficient_with_scattering_by_density_of_states_microvolt_per_K": {"300 K": -325, "600 K": -186, "900 K": -148}, "undoped_seebeck_coefficient_by_axis_microvolt_per_K": {"a": {"300 K": -200, "600 K": -119, "900 K": -90}, "c": {"300 K": 585, "600 K": 245, "900 K": 114}}, "undoped_conductivity_over_relaxation_time_1e18_per_ohm_m_s": {"300 K": 0.0054, "600 K": 0.43, "900 K": 2.2}, "undoped_conductivity_over_relaxation_time_by_axis_1e18_per_ohm_m_s": {"a": {"300 K": 0.0081, "600 K": 0.65, "900 K": 3.3}, "c": {"300 K": 1.7e-05, "600 K": 0.0012, "900 K": 0.013}}, "undoped_carriers_of_each_sign_per_cm3": {"300 K": 1.6e+16, "600 K": 1.6e+18, "900 K": 9.7e+18}, "fermi_level_below_the_valence_band_top_eV": {"300 K": [-0.09, -0.03, 0.07, 0.3], "600 K": [-0.18, -0.1, 0.04, 0.28], "900 K": [-0.21, -0.17, -0.01, 0.25]}, "conductivity_mass_in_electron_masses": {"300 K": [0.23, 0.23, 0.28, 0.5], "600 K": [0.28, 0.29, 0.32, 0.52], "900 K": [0.36, 0.36, 0.38, 0.57]}, "seebeck_mass_in_electron_masses": {"300 K": [0.85, 0.83, 0.69, 2.0], "600 K": [null, 0.76, 0.76, 1.6], "900 K": [0.88, 0.89, 0.93, 1.4]}, "highest_power_factor_over_relaxation_time_1e10_W_per_m_K2_s": {"300 K": 20, "600 K": 43, "900 K": 66}, "doping_at_that_power_factor_per_cm3": {"300 K": 1e+21, "600 K": 1e+21, "900 K": 1e+21}, "seebeck_coefficient_at_that_power_factor_microvolt_per_K": {"300 K": 60, "600 K": 89, "900 K": 115}, "with_a_coefficient_of_at_least_100_microvolt_per_K": {"highest_power_factor_over_relaxation_time_1e10_W_per_m_K2_s": {"300 K": 12, "600 K": 32}, "doping_at_that_power_factor_per_cm3": {"300 K": 3e+19, "600 K": 5e+20}, "seebeck_coefficient_at_that_power_factor_microvolt_per_K": {"300 K": 178, "600 K": 100}}, "gap_of_these_bands_eV": 0.39}, "structure": {"origin_choice": 2, "cell": {"a": 4.04, "c": 14.621}, "sites": [["Bi", "2c", 0.25, 0.25, 0.0835], ["Bi", "2c", 0.25, 0.25, 0.6365], ["O", "2a", 0.75, 0.25, 0], ["Se", "2c", 0.25, 0.25, 0.3999], ["Se", "2c", 0.25, 0.25, 0.8168]], "relaxed_in": "r²SCAN+rVV10", "starting_structure": "a calculated one from the Materials Project"}, "ground_state": {"method": "r²SCAN+rVV10", "program": "dft", "energy_above_hull_meV_per_atom": 32, "magnetic_order": "none"}, "notes_on_the_results": {"notes": ["The undoped crystal's own electrons and holes change the coefficient by 10 μV/K or more up to 10¹⁹ per cm³ at 600 K and up to 10²⁰ at 900 K, and the second set's often at heavier doping and lower temperature too. Those values, of which some even have their sign reversed, hang on the gap, and on giving electrons and holes the same relaxation time. r²SCAN usually makes a gap too narrow. HSE06 gives these bands a gap of 0.48 eV.", "The bands have a gap of 0.39 eV, against a gap of 0.98 eV without spin–orbit coupling.", "The sums count the calculated bands' states within 1.2 eV of the band edges, with BoltzTraP2's limit on the Fermi function's argument (fd._FD_XMAX) set to 60. For the second set, our script finds the mean squared velocity at each energy in bins of 0.005 meV, on up to eight randomly shifted k-meshes.", "BoltzTraP2 interpolated the bands from 458 k-points that symmetry leaves distinct, and misses further points near the edges by about 1 meV. The crystal's lattice planes lie up to 14.6 Å apart, so each k-point near a band edge was put on a line of 12 across the zone, at right angles to those planes. As a check, the sums were repeated with lines of half as many, and with a Fourier series that is smoother from one line to the next, each time with other random shifts. That changes the given tables of Seebeck coefficients and conductivities by 2% or less, with a coefficient's size taken as at least 86 μV/K and at most 500. A Seebeck mass is also null where the coefficient is under 10 μV/K in size.", "The values without an axis are for grains of all orientations side by side. It can conduct under 5% as well along c as it does at best, so the coefficient there is of little use, and a few carriers of the other sign can set it.", "The highest power factor is sought among the dopings of 10¹⁷ to 10²¹ per cm³ that give the coefficient the carriers' own sign, and leave the Fermi level within 0.5 eV of the gap. At 300, 600 and 900 K it is still rising at one of those limits. At 300 and 600 K its coefficient is under 100 μV/K in size, so the carriers' own conduction of heat would leave a poor thermoelectric."]}, "run_times": {"this_property": ["r²SCAN single point, 2 runs (10 atoms): 14 s (243 k-points) and 17 s (36 k-points) on 4 vCPUs.", "r²SCAN single point with band energies, 4 runs (10 atoms, 36 k-points): from 13 s (bands at 36 k-points) to 17 s (bands at 58 k-points) on 4 vCPUs (AMD EPYC), summing to 63 s.", "r²SCAN+SOC single point with band energies, 4 runs (10 atoms, 36 k-points): from 15 s (bands at 30 k-points) to 36 s (bands at 135 k-points) on 16 vCPUs (AMD EPYC), summing to 1.7 min.", "r²SCAN+SOC single point with band energies (10 atoms, 36 k-points, bands at 149 k-points): 1.8 min on 4 vCPUs (Intel Xeon).", "BoltzTraP2, band interpolation and Boltzmann transport, 3 runs (10 atoms, 8 bands): from 19 s (458 irreducible k-points) to 34 s (383 irreducible k-points) on 4 vCPUs (Intel Xeon), summing to 86 s.", "Together these used 46 vCPU-minutes."]}}